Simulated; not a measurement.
{"formula": "Ba4Mo3O10", "space_group": "I4/mmm", "property": "surface energy and work function", "of": {"face": "(0 0 1)", "termination": "O, with Ba at 0.10 Å beneath it as cut"}, "method": {"name": "r²SCAN on a slab", "program": "dft", "known_error": "In our r²SCAN tests on four faces of Fe and Ni, work functions were 0.25 to 1.0 eV too low, and Fe's mean surface energy matched measurement; other magnets' are untested."}, "notes": ["The slab was started in the crystal's magnetic order, and no other was tried at the face.", "The surface stress is rough: in our test on one face of a metal, it went from 0.8 to 1.9 N/m with the mesh and the thickness.", "The moments are sizes, for each element's outermost atoms, however deep those lie. Each is within a sphere whose radius is about 0.4 of its atom's shortest bond, so a change in that bond at the face changes the value by that alone.", "The cut breaks 12.2 Ba–O (2.70 Å) bonds per nm², for the two new faces together.", "The slab's atoms weren't shaken in DFT, so any distortion that orders the orbitals at the face may have been missed. In our tests with a U on six faces whose ions have a choice of orbitals, shaking lowered two surface energies, by 12 and 23%.", "The slab is bare and stoichiometric. A learned potential (PET-OMat) chose its cut and starting positions, from which r²SCAN relaxed it. A reconstruction may have been missed, and no other thickness was tried.", "The remaining notes are on the crystal's structure and ground state.", "Without a U, r²SCAN can turn an insulating oxide or halide with moments into a metal.", "r²SCAN can give a metal moments that are too large, or that the real one lacks, and can choose the wrong order."], "caution": "Some of these results are doubtful; see the notes after them.", "structure": {"cell": {"a": 4.046, "c": 29.723}, "sites": [["Ba", "4e", 0, 0, 0.2971], ["Ba", "4e", 0, 0, 0.4316], ["Mo", "2a", 0, 0, 0], ["Mo", "4e", 0, 0, 0.1375], ["O", "4c", 0, 0.5, 0], ["O", "4e", 0, 0, 0.0678], ["O", "4e", 0, 0, 0.2064], ["O", "8g", 0, 0.5, 0.1373]], "relaxed_in": "r²SCAN", "starting_structure": "a calculated one from the Alexandria database", "slab": {"atoms": 34, "thickness_A": 14.9, "surface_cell": {"a": 4.02, "b": 8.15, "gamma": 90.0}}}, "values": {"surface_energy_J_per_m2": 0.5, "work_function_eV": 1.01, "tensile_surface_stress_averaged_over_directions_N_per_m": 1.4, "outer_atoms_move_out_from_slab_middle_A": {"O": 0.0}, "moment_within_spheres_of_topmost_atoms_μB": {"Mo": 0.89}, "their_moment_within_spheres_in_the_crystal_μB": {"Mo": 0.9}}, "ground_state": {"method": "r²SCAN", "program": "dft", "energy_above_hull_meV_per_atom": 2, "magnetic_order": "antiferromagnetic"}, "notes_on_the_results": {"notes": ["A work function as low as this is doubtful, and the real one is probably higher.", "In r²SCAN+U (U = 2.7 eV on Mo) the crystal is a metal. Here it's relaxed and cut without the U, which our slabs keep only for closed shells, or for magnets with a clear gap. The slab's d or f electrons may still have settled in other orbitals than the crystal's, which isn't checked directly.", "The remaining notes are on the crystal's structure and ground state.", "In its magnetic order, a distortion strains the crystal by up to 0.7%, which is averaged out in the structure that is given."]}, "run_times": {"this_property": ["The learned potential PET-OMat, first guess at the structure, which DFT may not use (34 atoms): 10 s on 4 vCPUs (AMD EPYC).", "The learned potential PET-OMat, screening and relaxations of candidate slabs, 4 runs: from 70 s (at most 96 atoms, 1 face) to 5.0 min (at most 167 atoms, 3 faces) on 16 vCPUs (AMD EPYC), summing to 10 min.", "r²SCAN relaxation in a fixed cell, 5 runs (spin-polarised, cell with vacuum): from 43 s (34 atoms, 45 k-points, 5 steps) to 12 min (68 atoms, 27 k-points, 10 steps) on 16 vCPUs (AMD EPYC), summing to 37 min.", "r²SCAN single point, 8 runs (spin-polarised): from 58 s (34 atoms, 98 k-points, cell with vacuum) to 10 min (68 atoms, 56 k-points, cell with vacuum) on 16 vCPUs (AMD EPYC), summing to 48 min.", "Together these used 25 vCPU-hours.", "These runs were for 5 cuts of its faces together."]}}